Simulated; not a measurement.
{"formula": "LiNb13O33", "space_group": "C2/m", "property": "refractive index and optical absorption", "method": {"name": "r²SCAN by independent particles, moved to HSE06's gap, without excitons, local fields, phonons or spin–orbit coupling", "program": "dft", "known_error": "In our tests on 54 crystals with direct gaps over 1.2 eV, it missed the refractive index measured below the gap by 3% on average, while Abbe numbers were about a quarter too high, and absorption near the edge was often only half the measured."}, "notes": ["The onsets share the error of HSE06's gap. In our tests on 25 oxides of early transition metals to which it gave 2 to 4 eV, HSE06 missed the measured gap, mostly an edge of absorption, by 0.4 eV on average, and was usually too wide.", "Coordinates of k are in the reciprocal axes of the conventional cell.", "The remaining notes are on the crystal's structure and ground state.", "The gap in r²SCAN is typically 20 to 30% too narrow, by our tests."], "structure": {"cell": {"a": 22.475, "b": 3.811, "c": 15.458, "beta": 91.85}, "sites": [["Li", "2a", 0, 0, 0], ["Nb", "2d", 0, 0.5, 0.5], ["Nb", "4i", 0.2081, 0, 0.1255], ["Nb", "4i", 0.2754, 0, 0.363], ["Nb", "4i", 0.3448, 0, 0.5957], ["Nb", "4i", 0.3644, 0, 0.0314], ["Nb", "4i", 0.4137, 0, 0.8248], ["Nb", "4i", 0.4295, 0, 0.2714], ["O", "2c", 0, 0, 0.5], ["O", "4i", 0.0709, 0, 0.7467], ["O", "4i", 0.1093, 0, 0.1622], ["O", "4i", 0.152, 0, 0.9969], ["O", "4i", 0.1795, 0, 0.3998], ["O", "4i", 0.2326, 0, 0.2355], ["O", "4i", 0.2493, 0, 0.6375], ["O", "4i", 0.2779, 0, 0.0692], ["O", "4i", 0.3048, 0, 0.4738], ["O", "4i", 0.3188, 0, 0.8892], ["O", "4i", 0.3465, 0, 0.3055], ["O", "4i", 0.3717, 0, 0.7136], ["O", "4i", 0.4006, 0, 0.1341], ["O", "4i", 0.4179, 0, 0.5486], ["O", "4i", 0.4335, 0, 0.9564], ["O", "4i", 0.4652, 0, 0.3801], ["O", "4i", 0.4885, 0, 0.7907]], "relaxed_in": "r²SCAN", "starting_structure": "a calculated one from the Materials Project"}, "values": {"refractive_index_at_long_wavelengths": 2.15, "electronic_permittivity": 4.61, "refractive_index_at_589_nm": 2.22, "refractive_index_at_589_nm_by_polarisation": {"at 4° from a": 2.17, "along b": 2.23, "nearly perpendicular to the ab plane": 2.26}, "birefringence_at_long_wavelengths": 0.079, "birefringence_at_589_nm": 0.092, "abbe_number": 21, "onset_of_direct_absorption_at_1_per_μm_eV": 4.26, "onset_above_band_gap_eV": 1.07, "onset_of_direct_absorption_at_10_per_μm_eV": 4.5, "direct_absorption_at_589_nm_per_μm": 0, "efficiency_of_an_ideal_solar_cell_0.5_μm_thick_by_direct_absorption_percent": 0.0}, "ground_state": {"method": "r²SCAN", "program": "dft", "energy_above_hull_meV_per_atom": 22, "magnetic_order": "none"}, "notes_on_the_results": {"notes": ["Every transition is moved up by 0.97 eV, which makes the least direct gap 3.63 eV, as in HSE06. The band gap in HSE06 is 3.18 eV, and without phonons nothing is absorbed between the two.", "The transition across r²SCAN's least direct gap, at a point near k = (1, 0.45, −0.49), is forbidden or nearly so: its Kane energy 2|p|²/m is under 0.01 eV. The first transition at that point whose mean Kane energy is 1 eV or more lies 2.09 eV higher.", "Direct absorption that is under 1 per μm, but can still matter in a thick piece, begins at the least direct gap of 3.63 eV.", "Some polarisation reaches 1 per μm at 4.20 eV, and at 4.36 eV all of them do, a spread of 0.16 eV. The first polarisation lies along b and the last at 42° from c, 90° apart.", "Up to 11 eV, the mean ε₂, smoothed, has peaks of 7.6 at 6.8 eV and 4.6 at 9.9 eV.", "Sunlight (AM1.5G) offers 1.1 mA/cm² above the band gap of 3.18 eV, of which a film 500 nm thick on a mirror, with no reflection at its front, absorbs 0.0 by direct transitions. With only the radiative loss of a perfect absorber with that gap, a film's efficiency would be 0.0%. With so indirect a gap a real film also absorbs with a phonon's help, as silicon does, and could be far more efficient."]}, "run_times": {"this_property": ["HSE06 single point with band energies (47 atoms, 20 k-points, bands at 5 k-points): 2.2 min on 32 vCPUs (Intel Xeon).", "r²SCAN single point with independent-particle optics, 2 runs (47 atoms, 40 k-points): 6 s (1 k-point for the optics, 139 empty bands) and 4.6 min (206 empty bands) on one H100 GPU.", "Together these used 71 vCPU-minutes and 4.7 min of an H100."]}}